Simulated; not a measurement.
{"film": "amorphous InGaZnO₄ of low density (5.24 g/cm³)", "defect": "one added H", "method": "Plane-wave PAW DFT in VASP 6.6.1, with the potentials In_d, Ga_d_GW, Zn, O and H, at 450 eV, in a periodic amorphous cell of about 72 metal atoms, made self-consistent at the one k-point (¼, ¼, ¼). Each run begins with a rough one in PBEsol, which in a charged cell gives a BRMIX warning, as it starts from neutral atoms. Every run is a single point at a structure that r²SCAN relaxed in our DFT code, in a cell that a learned potential had quenched. A defect's structure is a minimum from a search about one site. It needn't be the lowest there, nor its charge the stable one. The cell has one defect for about 100 O, and a uniform background cancels any charge. Its O are matched to the perfect film's by the least movement, which also names any vacant site, and a distance from the defect is from the nearest of that site and its H. r²SCAN and LAK are meta-GGAs, and HSE06 is a screened hybrid. A shift is a core electron's binding energy, as XPS sees it, less its element's mean in the perfect cell. An initial-state shift has no hole, and is that of the depth of r²SCAN's 1s level, for the metals too. A shift with the hole comes from the cost in total energy of taking an electron from one atom's O 1s, In 3d, Ga 2p or Zn 2p shell and out of the cell, while the valence electrons relax, without spin, and the atoms and the other core electrons are held. That cost less the 1s level's depth is set against its mean over eight O, or two atoms of that metal, drawn at random from the perfect cell, and the difference is added to the initial-state shift. A defect's cell is aligned with the perfect one on the levels of the half of the atoms that lie furthest from the defect. The atoms described are any hydroxyl's O, the nearest metal to any H on metal and, where electrons are trapped, the nearby metal or pair of metals whose spheres gain most s electrons in r²SCAN. Beside an H, those must also match the metals that hold the electrons in our DFT code. If that leaves no O or no metal, the most changed one is added, which is that within 4 Å whose 1s level the defect moves most, up or down. In, Ga and Zn count as bonded to O within 2.65, 2.35 and 2.5 Å, and to H within 2.45, 2.2 and 2.25, and H to O within 1.3.", "film's_making": "The film is modelled by 8 cubic, periodic and stoichiometric cells of 168 atoms, with no surface and no hydrogen of their own. A learned potential cooled each from a melt, at 10 K/ps from 1,900 to 700 K, in a swollen box that it then released, which left it less dense, with wider voids. r²SCAN relaxed the cells to zero pressure, though a cube keeps a shear stress of about 1 GPa, and aged them: it put a vacancy (neutral, and +2) or a proton at each O, or a hydride beside each metal atom, relaxed, undid that and relaxed again, and kept any form that was over 0.04 eV lower with no O–O or metal–metal bond. A wider search can still find lower ones. A sputtered or ALD film isn't made so, and its structure may differ.", "known_errors": "An initial-state shift can have the wrong sign beside a defect: in our first 450 or so defects, r²SCAN's hole added 0.4 to 1.0 eV at a hydroxyl, and took 0.3 to 1.0 eV from a metal with trapped electrons, 0.2 ± 0.1 from a hydride's metal and 0.1 ± 0.2 from an O beside a vacancy. Beside a charged defect that was alone, with no free carriers, the shifts would be roughly 0.2 eV higher for each positive charge and lower for each negative one, which can be 100% of them, and that isn't added. The few drawn atoms leave the zero of the shifts with a hole unsure by about 0.04 eV, or 8% of a shift of 0.5 eV. In five defects' cells, a cutoff of 600 eV or four k-points moved r²SCAN's shifts by at most 0.01 eV, or 2% of their mean size. Between gases, such shifts were within about 5% of those of PySCF with all electrons, though each metal had only two or three gases. No larger cell was tried, and no second code has repeated a film.", "lab_check": "Against hydroxyls' measured O 1s shifts in eight crystalline hydroxides and oxyhydroxides, r²SCAN's were 14% (0.16 eV) off on average, mostly too small, which passes our bar of 25%. LAK's and HSE06's were 12% off. In amorphous InGaZnO₄, ZnGa₂O₄ and ZnAl₂O₄, seven separations of O 1s from a metal's line, less the same in that metal's own oxide, were 92% (0.23 eV) off in r²SCAN, which misses that bar, though the sources themselves scatter by 0.1 to 0.3 eV. The shifts of metal–metal bonds in GaSe and InSe had the right sign and were 33% too small, but are too few for a test. No shift at a vacancy or a hydride was checked.", "series": "XPS shifts: added H atoms in amorphous InGaZnO₄ of low density (5.24 g/cm³)", "cell": {"name": "cell 3, site 144", "atoms_with_no_defect": "In24 Ga24 Zn24 O96", "side_Å": 13.47, "film's_density_g/cm³": 5.24}, "charge": "+1", "hydrogen_is": "a hydroxyl", "atoms_within_4_Å_of_the_defect_or_described_below,_by_their_numbers_in_this_cell,_xyz_in_Å": "H 168: 0.00 0.00 0.00; O 85: -0.35 -0.87 0.36; O 74: 0.51 1.44 -0.68; Ga 26: -0.60 -2.23 -0.91; Zn 54: -0.21 -1.11 2.27; Zn 51: -0.88 1.83 -2.05; In 15: -0.10 3.02 0.64; O 125: 0.68 -2.25 -2.16; O 159: -0.46 0.25 -3.27; O 82: -2.06 2.32 1.22; O 131: 0.19 2.09 2.63; In 17: 1.49 -0.61 -2.97; O 145: -2.16 -1.99 -1.95; O 144: 1.52 -0.92 3.11; In 4: 2.27 2.40 -1.46; O 119: -1.42 -0.03 3.36; O 117: -2.81 1.68 -1.64; O 88: -0.51 -3.68 0.14; Ga 37: -1.86 1.72 2.98; Zn 59: 2.08 1.23 3.07; O 80: 3.73 1.34 -0.48", "atoms": [{"line": "O 1s of atom 85", "is": "a hydroxyl's O", "neighbours_(and_how_many_O_each_metal_has)": "Ga at 1.88 Å (4 O), Zn at 1.93 Å (4 O); H at 1.005 Å", "from_the_defect_Å": 1.0, "in_the_perfect_film": "Ga at 1.85 Å (4 O), Zn at 1.87 Å (3 O), Zn at 1.99 Å (4 O)", "moved_from_there_Å": 0.59, "initial-state_shift_in_r²SCAN_eV": 0.61, "of_which_the_change_from_the_perfect_film_eV": 0.72, "shift_with_the_hole_eV": {"r²SCAN": 1.31, "LAK": 1.41, "HSE06": 1.32}}, {"line": "Zn 2p of atom 54", "is": "the most changed metal within 4 Å", "neighbours": "O at 1.93, 1.93, 1.95 and 2.17 Å; nearest metal Ga at 2.85 Å", "from_the_defect_Å": 2.53, "in_the_perfect_film": "O at 1.87, 1.95 and 1.96 Å; nearest metal Ga at 3.10 Å", "moved_from_there_Å": 0.6, "initial-state_shift_in_r²SCAN_eV": 0.39, "of_which_the_change_from_the_perfect_film_eV": -0.41, "shift_with_the_hole_eV": {"r²SCAN": 0.57, "LAK": 0.57, "HSE06": 0.6}}], "other_atoms_within_4_Å": {"columns": "the atom (and its neighbours), its distance from the defect in Å, its initial-state shift in r²SCAN, and the change in that from the perfect film, in eV", "rows": ["O 74 (In2Zn) 1.68 -0.47 0.29", "Ga 26 (4 O) 2.48 -0.27 0.29", "Zn 51 (5 O, was 4 O) 2.89 -0.16 -0.12", "In 15 (6 O) 3.09 -0.23 0.35", "O 125 (In2Ga) 3.19 -0.55 0.14", "O 159 (InGaZn2) 3.31 -0.10 -0.22", "O 82 (InGa2) 3.33 0.00 -0.03", "O 131 (InGa2Zn) 3.37 -0.01 0.02", "In 17 (5 O) 3.38 -0.19 -0.01", "O 145 (InGa2) 3.53 0.56 0.08", "O 144 (In2Zn2) 3.58 0.79 -0.15", "In 4 (5 O) 3.61 -0.23 0.16", "O 119 (Ga2Zn) 3.64 0.16 -0.06", "O 117 (Ga2Zn, was Ga2Zn2) 3.66 -0.03 -0.78", "O 88 (Ga2Zn) 3.71 -0.34 0.15", "Ga 37 (5 O) 3.91 -0.10 -0.10", "Zn 59 (5 O) 3.91 0.36 -0.07", "O 80 (In3) 4.00 -0.50 -0.01"]}, "initial-state_shifts_in_r²SCAN_of_the_cell's_95_O_other_than_a_hydroxyl's": {"mean_change_from_the_perfect_film_of_the_11_within_4_Å_eV": -0.05, "greatest_eV": {"here": 1.07, "at_the_same_sites_in_the_perfect_film": 1.15}, "number_over_+0.8_eV": {"here": 3, "at_the_same_sites_in_the_perfect_film": 4}}, "rough_addition_to_the_shifts_beside_the_defect_if_it_were_alone,_with_no_background_or_free_carriers,_as_a_point_charge_in_the_film's_calculated_static_permittivity_eV": 0.25, "mean_seconds_for_one_hole_on_16_vCPUs,_with_the_last_two_starting_from_r²SCAN's_orbitals": {"the start in PBEsol": 206, "r²SCAN": 376, "LAK": 410, "HSE06": 1856}, "run_times": ["r²SCAN ground state, with core levels and field gradients, in VASP, 2 runs (168 to 169 atoms): 839 to 925 s each on 16 vCPUs (AMD EPYC, Intel Xeon).", "single points with a core hole in r²SCAN, then LAK, then HSE06, in VASP, 2 runs (169 atoms): 2,779 to 2,923 s each on 16 vCPUs (AMD EPYC, Intel Xeon).", "LAK ground state, with core levels and field gradients, in VASP (169 atoms): 737 s on 16 vCPUs (Intel Xeon).", "HSE06 ground state, with core levels and field gradients, in VASP (169 atoms): 2,503 s on 16 vCPUs (Intel Xeon)."]}